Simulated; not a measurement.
{"formula": "Hg2(AsO4)F", "space_group": "C2/c", "property": "point defect", "of": {"defect": "Si on As's site"}, "method": {"name": "r²SCAN supercell at one k-point, searched from several starting structures in PBEsol, corrected for its size, and set against HSE06's band edges", "program": "VASP 6.6.1, with our DFT code for the band edges and the permittivity, and pydefect 0.10.1 for the correction", "known_error": "Twenty-four acceptors' levels were 0.26 eV from measured ones on average, and mostly too deep, and localised holes were up to 0.8 eV too deep; formation energies were 0.5 eV off for Schottky and Frenkel pairs, nearly all in halides, and a like calculation of neutral oxygen vacancies was 0.8 eV off."}, "notes": ["Charges from +1 to −1 were calculated, in a supercell of 96 atoms whose images lie 11.8 Å apart. There, at one mean-value k-point, away from Γ, VASP relaxed seven defect structures with PBEsol, and then, with r²SCAN, the best at each charge that the defect held. A relaxation stops, often at its first step in the second functional, once it is predicted to gain under 4 meV more in the first or 8 meV in the second, and that gain is counted. One that runs out of steps may have up to 50 meV left. The size correction (after Kumagai and Oba) uses a static permittivity of 10.7 to 15.9 by axis.", "Only the nearest neighbours are listed, so longer bonds may be left out.", "The remaining notes are on the crystal's structure and ground state.", "The gap in r²SCAN is typically 20 to 30% too narrow, by our tests."], "caution": "Some of these results are doubtful; see the notes after them.", "structure": {"cell": {"a": 14.915, "b": 6.748, "c": 11.815, "beta": 124.04}, "sites": [["Hg", "8f", 0.0527, 0.2473, 0.4868], ["Hg", "8f", 0.1518, 0.3871, 0.8414], ["As", "8f", 0.1777, 0.1076, 0.3053], ["O", "8f", 0.0852, 0.0593, 0.1381], ["O", "8f", 0.1358, 0.2995, 0.3575], ["O", "8f", 0.1878, 0.0847, 0.904], ["O", "8f", 0.2034, 0.3414, 0.6752], ["F", "8f", 0.0124, 0.4147, 0.8913]], "relaxed_in": "r²SCAN", "starting_structure": "a guess, made by putting other elements into another crystal's structure, and relaxing or resizing it with learned potentials"}, "values": {"host_band_gap_eV": 2.21, "stable_charges": [0, -1], "further_charges_may_be_stable": true, "transition_levels": [{"charges": "0/-1", "above_valence_band_eV": 0.74, "below_conduction_band_eV": 1.47, "kind": "hole localised at the defect"}], "formation_energy_with_fermi_level_at_valence_band_top_eV": {"0": 2.6, "-1": 3.34}, "formation_energy_with_fermi_level_in_mid_gap_eV": 2.24, "growth_for_these_energies": {"chemical_potentials_from_elements_at_0_K_eV": {"Si": -8.38, "As": -3.12}, "in_equilibrium_with": ["solid Hg₃(AsO₄)₂ from the Materials Project", "solid HgF from the Materials Project", "solid HgAs₂O₆ from the Materials Project", "solid Hg₃SiO₂F₆ from OQMD"]}, "unpaired_electrons": {"0": 1, "-1": 0}, "capture_of_a_carrier": {"charge_before": 0, "captures": "electron", "zero_phonon_line_eV": 1.47, "relaxation_energy_eV": 0.9, "mean_phonon_energy_meV": 52, "huang_rhys_factor": 17.3, "classical_barrier_to_nonradiative_capture_eV": 0.09, "emission_peak_if_radiative_eV": null, "emission_width_at_300_K_eV": null}}, "ground_state": {"method": "r²SCAN", "program": "our DFT code", "energy_above_hull_meV_per_atom": 0, "magnetic_order": "none"}, "notes_on_the_results": {"notes": ["Aligned by the mean electrostatic potential, HSE06's valence-band top lies 0.70 eV below r²SCAN's, and its conduction-band bottom 0.39 eV above r²SCAN's, whose gap is 1.11 eV with the supercell's settings. These values leave out spin–orbit coupling, which narrows the ground state's gap by 0.05 eV. Unless it is said below, a deep level stays put while those edges move, so its depth changes by that edge's shift.", "At the level (0/−1) the hole is localised on a pair of O that were 2.71 Å apart. Its energy is taken from the orbital that it empties, in the distorted cell with that orbital filled, since r²SCAN would spread it out, and moves with the valence-band top from r²SCAN to HSE06. It isn't known whether the defect can turn positive, since no starting structure put a second hole into the first one's distortion.", "At a charge of −1, it has 4 O at 1.63 Å, where As had 4 O at 1.69 Å. At a charge of 0 the defect has the localised hole. It is shared by two O, which close from 2.71 to 2.49 Å and hold 43% and 38% of its orbital.", "By these energies the crystal can't form from F₂ and O₂ at 1000 K and 1 bar (−1.09 eV for F and −1.10 eV for O), so the growth that needs the least of those gases is taken, whether or not it is the best.", "At a charge of 0 the defect can capture an electron from the conduction-band bottom, which frees 1.47 eV. The atoms then move, by 4.8 amu^½ Å in mass-weighted distance, and give 0.90 eV to phonons, so the emission peaks at 0.57 eV. Of that relaxation, 0.31 eV is the correction for the cell's size, mostly for the ions' polarisation beyond it. The motion and its forces are only those within the cell. By the forces that set off that motion, the phonons' mean energy is 52 meV, and so the Huang–Rhys factor is 17. That makes the band 0.51 eV wide at half its height in the cold, and 0.58 eV at 300 K. The two states' parabolas cross 0.09 eV up, which is the classical barrier to capture without light. Any error in HSE06's gap passes into these energies. Stiff modes rule the phonons' mean energy, so the Huang–Rhys factor is a lower bound. By these energies so much of what the capture frees goes to phonons that it would hardly give light, so its peak and width are only for information. In our tests in GaN, this method's emission peaks were 0.15 to 0.9 eV too low.", "Whether the perfect crystal traps a hole as deeply isn't known."]}, "run_times": {"this_property": ["Our DFT code, r²SCAN single point (32 atoms, 24 k-points): 27 s on 4 vCPUs (Intel Xeon).", "Our DFT code, r²SCAN single point (32 atoms, 72 k-points): 18 s on 16 vCPUs (Intel Xeon).", "Our DFT code, HSE06 single point with band energies (32 atoms, 45 k-points, bands at 1 k-point): 8.7 min on 32 vCPUs (Intel Xeon).", "Our DFT code, r²SCAN single point with band energies (32 atoms, 45 k-points, bands at 4 k-points): 13 s on 16 vCPUs (AMD EPYC).", "Our DFT code, r²SCAN DFPT Γ-point phonons, permittivity and Born charges with their ground state (32 atoms, 60 k-points, further k-points of its own for the field's response): 14 min on 16 vCPUs (Intel Xeon).", "pydefect, finite-size charge corrections, 13 runs: 2 to 3 s each on 4 vCPUs, summing to 28 s.", "Its runs, timed or not, include those on the perfect crystal, and any on an element, but not those behind its hull of competing phases."]}}